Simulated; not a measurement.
{"formula": "Y4CuO7", "space_group": "C2/m", "property": "magnetic ground state among collinear orders", "method": {"name": "r²SCAN+U (U = 3 eV on Cu)", "program": "dft", "known_error": "It can choose the wrong order, or give one to a crystal that really has none, and on three antiferromagnets of divalent Cu in our tests, r²SCAN with a U made the strongest coupling 1.3 to 1.9 times the measured one. Its competing phases and elements may have used one too. Put on one zero, their energies agreed within 0.13 meV per atom in nine of ten, but about one magnetic run in fifty ended in another state."}, "caution": "Some of these results are doubtful; see the notes after them.", "values": {"magnetic_order": "none", "kind_of_order_is_decided_in_this_method": true, "net_moment_μB_per_formula_unit": 0.0}, "structure": {"cell": {"a": 12.501, "b": 3.851, "c": 8.888, "beta": 133.74}, "sites": [["Y", "4i", 0.2535, 0, 0.8449], ["Y", "4i", 0.4134, 0, 0.6045], ["Cu", "2a", 0, 0, 0], ["O", "2b", 0, 0.5, 0], ["O", "4i", 0.0897, 0, 0.8912], ["O", "4i", 0.2054, 0, 0.5572], ["O", "4i", 0.3661, 0, 0.302]], "relaxed_in": "r²SCAN+U (U = 3 eV on Cu)", "starting_structure": "a calculated one from the Alexandria database"}, "ground_state": {"method": "r²SCAN+U", "program": "dft", "energy_above_hull_meV_per_atom": 80}, "notes_on_the_results": {"notes": ["No lower state came from starting with parallel or opposed spins.", "The ground state's Fermi level lies about 0.7 eV below a gap of about 2.1 eV, with 1 hole between them for every 12 atoms.", "The crystal comes out as a metal with its U, which suits insulators: a U favours moments, and an order of charges or orbitals that would open a gap can be missed."]}}